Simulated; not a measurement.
{"formula": "Rb3Hg2Cl2F5", "space_group": "I4/mmm", "property": "refractive index and optical absorption", "method": {"name": "r²SCAN by independent particles, moved to HSE06's gap, without excitons, local fields, phonons or spin–orbit coupling", "program": "dft", "known_error": "In our tests on 54 crystals with direct gaps over 1.2 eV, it missed the refractive index measured below the gap by 3% on average, while Abbe numbers were about a quarter too high, and absorption near the edge was often only half the measured."}, "notes": ["If p, d or f levels of Hg form a band edge, spin–orbit coupling mixes them, which can brighten a weak or forbidden transition, though not one that parity forbids.", "The onsets share the error of HSE06's gap. In our tests on 150 semiconductors to which it gave 1 to 4 eV, HSE06 missed the measured gap by 0.3 eV on average, and was up to about 1 eV too narrow in ionic ones.", "The remaining notes are on the crystal's structure and ground state.", "The gap of a halide in r²SCAN is typically 25 to 35% too narrow, by our tests."], "caution": "Some of these results are doubtful; see the notes after them.", "values": {"refractive_index_at_long_wavelengths": 1.65, "electronic_permittivity": 2.74, "refractive_index_at_589_nm": 1.68, "refractive_index_at_589_nm_by_polarisation": {"across c": 1.66, "along c": 1.74}, "birefringence_at_long_wavelengths": 0.072, "birefringence_at_589_nm": 0.079, "abbe_number": 31, "onset_of_direct_absorption_at_1_per_μm_eV": 4.36, "onset_above_band_gap_eV": 1.36, "onset_of_direct_absorption_at_10_per_μm_eV": 4.77, "direct_absorption_at_589_nm_per_μm": 0, "efficiency_of_an_ideal_solar_cell_0.5_μm_thick_by_direct_absorption_percent": 0.0}, "structure": {"cell": {"a": 4.664, "c": 24.227}, "sites": [["Rb", "2a", 0, 0, 0], ["Rb", "4e", 0, 0, 0.1643], ["Hg", "4e", 0, 0, 0.4078], ["Cl", "4e", 0, 0, 0.3038], ["F", "2b", 0, 0, 0.5], ["F", "8g", 0, 0.5, 0.0858]], "relaxed_in": "r²SCAN", "starting_structure": "a calculated one from the Alexandria database"}, "ground_state": {"method": "r²SCAN", "program": "dft", "energy_above_hull_meV_per_atom": 1, "magnetic_order": "none"}, "notes_on_the_results": {"notes": ["Every transition is moved up by 0.98 eV, which makes the least direct gap 4.08 eV, as in HSE06. The band gap in HSE06 is 3.00 eV, and without phonons nothing is absorbed between the two.", "The transition across r²SCAN's least direct gap, at Γ, is weak: its Kane energy 2|p|²/m is 0.38 eV, as a mean over polarisations (0.58 across c and 0.00 along c). That is summed over the 2 transitions within about 0.03 eV of the lowest. The first transition at that point whose mean Kane energy is 1 eV or more lies 0.46 eV higher.", "The polarisations' onsets lie close together: their spread, from where one reaches 1 per μm to where all do, is 0.01 eV.", "Up to 11 eV, the mean ε₂, smoothed by 0.1 eV, has peaks of 0.76 at 4.9 eV, 2.3 at 5.7 eV and 2.4 at 10.0 eV.", "Sunlight (AM1.5G) offers 1.8 mA/cm² above the band gap of 3.00 eV, of which a film 500 nm thick on a mirror, with no reflection at its front, absorbs 0.0 by direct transitions. With only the radiative loss of a perfect absorber with that gap, a film's efficiency would be 0.0%. With so indirect a gap a real film also absorbs with a phonon's help, as silicon does, and could be far more efficient.", "Spin–orbit coupling, which is left out, narrows the least direct gap by 0.07 eV, and may move the onsets by as much."]}, "run_times": {"this_property": ["HSE06 single point with band energies (12 atoms, 49 k-points, bands at 5 k-points): 21 s on 16 vCPUs (AMD EPYC).", "r²SCAN single point with independent-particle optics (12 atoms, 72 k-points, 108 bands, k·p interpolation between the k-points): 36 s on 4 vCPUs (Intel Xeon).", "r²SCAN single point with independent-particle optics (12 atoms, 72 k-points, 1 k-point for the optics, 24 empty bands): 12 s on 4 vCPUs (Intel Xeon).", "Together these used 8.8 vCPU-minutes."]}}